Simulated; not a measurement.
{"formula": "PbBr2", "space_group": "Pnma", "property": "relaxed structure and ground state", "method": {"name": "HSEsol", "program": "dft", "in_general": "The crystal is relaxed with density functional theory in a plane-wave PAW code, using HSEsol, a hybrid of PBEsol with a quarter of exact exchange at short range, with spin. DFT starts from a learned potential's guess (PET-MAD or PET-OMat) where that lies near the starting structure, and from the starting structure too where the guess goes far. A few collinear magnetic orders are tried wherever a moment survives, and the relaxation keeps the starting symmetry unless such an order lowers it. All this is at 0 K, for perfectly ordered crystals, without zero-point energy, spin–orbit coupling, a Hubbard U or long-range dispersion forces. Here r²SCAN relaxes each crystal first and searches its magnetic orders. HSEsol then relaxes it again on a coarser k-mesh, and its energy is corrected to the usual mesh by the change that r²SCAN shows between the two. In HSE06, where we tested it, that leaves an error of about 2 meV per atom in an insulator, and up to 20 in a metal. Where both functionals give a crystal no moments and a gap of over 0.15 eV, and r²SCAN shows that the coarser mesh displaces its structure, that is corrected in the same way.", "caveats": ["Spin–orbit coupling, which is left out, may narrow this gap. In our tests on 186 insulators with lead, pooled over methods from PBE and r²SCAN to hybrids and G₀W₀, it took 0.3 eV off the gap in the median, and up to 1.4.", "HSEsol keeps HSE06's screening length, which HSE06's authors chose partly by its agreement with 13 solids' measured band gaps, and this crystal may have been among them."]}, "structure": {"cell": {"a": 7.984, "b": 4.687, "c": 9.647}, "sites": [["Pb", "4c", 0.2337, 0.25, 0.0836], ["Br", "4c", 0.0123, 0.25, 0.8431], ["Br", "4c", 0.1415, 0.25, 0.4166]], "relaxed_in": "HSEsol", "starting_structure": "a measured one from the Crystallography Open Database", "before_relaxation": {"space_group": "Pnma", "cell": {"a": 8.068, "b": 4.767, "c": 9.466}, "sites": [["Pb", "4c", 0.235, 0.25, 0.087], ["Br", "4c", 0.02, 0.25, 0.83], ["Br", "4c", 0.14, 0.25, 0.43]]}}, "values": {"volume_Å3_per_atom": 30.09, "density_g_per_cm3": 6.75, "formation_energy_eV_per_atom": -0.976, "band_gap_eV": 3.94, "least_direct_gap_eV": 4.09, "magnetic_order": "none"}, "measured": ["Measured at an unlisted temperature: a = 8.068 Å, b = 4.767 Å and c = 9.466 Å (Wyckoff, Crystal Structures, volume 1, 1963; COD 9009196). The relaxed volume is 0.8% smaller. In the measured cell, the relaxed fractional coordinates put every atom within 0.14 Å of its measured place."], "notes_on_the_results": {"notes": ["Relaxed PbBr₂: space group Pnma, 12 atoms in the primitive cell, 30.09 Å³ per atom, 6.75 g/cm³", "Neighbours: Pb has 7 Br at 2.92 to 3.30 Å. Br1 has 3 Pb (1 at 2.92 and 2 at 3.14 Å). Br2 has 4 Pb (2 at 3.01, 1 at 3.26 and 1 at 3.30 Å).", "Formation energy: −0.976 eV per atom, from fcc Pb (space group Fm-3m) and solid Br₂ (space group Cmce).", "Magnetism: no moments.", "r²SCAN had relaxed the crystal to 31.57 Å³ per atom.", "Band gap (HSEsol): 3.94 eV, indirect, from a point near k = (0, 0.33, 0) to a point near k = (0.36, 0, 0.44). The least direct gap is 4.09 eV, at a point near k = (0.36, 0, 0.41). Spin–orbit coupling, which is left out, may narrow this gap. In our tests on 186 insulators with lead, pooled over methods from PBE and r²SCAN to hybrids and G₀W₀, it took 0.3 eV off the gap in the median, and up to 1.4. On this structure r²SCAN's gap is 3.58 eV, and its least direct gap is 3.72 eV. Here k is in the reciprocal axes of the conventional cell."]}, "run_times": {"this_calculation": ["r²SCAN single point, 3 runs (12 atoms): from 3 s (8 k-points) to 38 s (45 k-points, spin-polarised) on 4 vCPUs, summing to 49 s.", "r²SCAN relaxation (12 atoms, 45 k-points, 6 steps): 31 s on 4 vCPUs (AMD EPYC).", "r²SCAN relaxation (12 atoms, 108 k-points, 2 steps): 10 s on 16 vCPUs (AMD EPYC).", "HSEsol relaxation (12 atoms, 8 k-points, 8 steps): 5.4 min on 16 vCPUs (Intel Xeon).", "r²SCAN single point with band energies, 2 runs (12 atoms, 45 k-points): 9 s (bands at 56 k-points) and 12 s (bands at 60 k-points) on 16 vCPUs (Intel Xeon).", "r²SCAN single point with band energies (12 atoms, 45 k-points, bands at 36 k-points): 12 s on 4 vCPUs (AMD EPYC).", "HSEsol single point with band energies (12 atoms, 16 k-points, bands at 7 k-points): 74 s on 16 vCPUs (Intel Xeon).", "Together these used 2.0 vCPU-hours."]}}